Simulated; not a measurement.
{"formula": "Mg3Al14O24", "space_group": "Cm", "property": "refractive index and optical absorption", "method": {"name": "r²SCAN by independent particles, moved to HSE06's gap, without excitons, local fields, phonons or spin–orbit coupling", "program": "dft", "known_error": "In our tests on 54 crystals with direct gaps over 1.2 eV, it missed the refractive index measured below the gap by 3% on average, while Abbe numbers were about a quarter too high, and absorption near the edge was often only half the measured."}, "notes": ["The onsets share the error of HSE06's gap. In our tests on 19 crystals other than halides to which it gave over 6 eV, HSE06 missed the measured gap, mostly an edge of absorption, by 0.65 eV on average, and was usually too narrow.", "The remaining notes are on the crystal's structure and ground state.", "The gap in r²SCAN is typically 20 to 30% too narrow, by our tests."], "values": {"refractive_index_at_long_wavelengths": 1.67, "electronic_permittivity": 2.8, "refractive_index_at_589_nm": 1.69, "birefringence_at_long_wavelengths": 0.007, "birefringence_at_589_nm": 0.007, "abbe_number": 81, "onset_of_direct_absorption_at_1_per_μm_eV": 7.04, "onset_above_band_gap_eV": 0.61, "onset_of_direct_absorption_at_10_per_μm_eV": 7.89, "direct_absorption_at_589_nm_per_μm": 0, "efficiency_of_an_ideal_solar_cell_0.5_μm_thick_by_direct_absorption_percent": 0.0}, "structure": {"cell": {"a": 18.573, "b": 5.679, "c": 8.018, "beta": 114.62}, "sites": [["Mg", "2a", 0, 0, 0], ["Mg", "2a", 0.1724, 0, 0.4174], ["Mg", "2a", 0.5066, 0, 0.7549], ["Al", "2a", 0.0912, 0, 0.7106], ["Al", "2a", 0.3333, 0, 0.3383], ["Al", "2a", 0.4167, 0, 0.0467], ["Al", "2a", 0.588, 0, 0.2075], ["Al", "2a", 0.668, 0, 0.6719], ["Al", "2a", 0.752, 0, 0.3736], ["Al", "2a", 0.8395, 0, 0.0851], ["Al", "2a", 0.9195, 0, 0.5448], ["Al", "4b", 0.0039, 0.2481, 0.3804], ["Al", "4b", 0.1731, 0.2453, 0.0374], ["Al", "4b", 0.3337, 0.2419, 0.723], ["O", "2a", 0.0772, 0, 0.4618], ["O", "2a", 0.0963, 0, 0.9531], ["O", "2a", 0.2467, 0, 0.1357], ["O", "2a", 0.2668, 0, 0.6332], ["O", "2a", 0.4134, 0, 0.8077], ["O", "2a", 0.4235, 0, 0.299], ["O", "2a", 0.5816, 0, 0.4525], ["O", "2a", 0.5979, 0, 0.9872], ["O", "2a", 0.7517, 0, 0.1264], ["O", "2a", 0.7556, 0, 0.6236], ["O", "2a", 0.9064, 0, 0.7604], ["O", "2a", 0.9242, 0, 0.3048], ["O", "4b", 0.0005, 0.2215, 0.6081], ["O", "4b", 0.0051, 0.2799, 0.1509], ["O", "4b", 0.1614, 0.2519, 0.7936], ["O", "4b", 0.171, 0.2807, 0.2789], ["O", "4b", 0.3358, 0.2706, 0.4615], ["O", "4b", 0.3471, 0.2528, 0.9653]], "relaxed_in": "r²SCAN", "starting_structure": "a calculated one from the Materials Project"}, "ground_state": {"method": "r²SCAN", "program": "dft", "energy_above_hull_meV_per_atom": 21, "magnetic_order": "none"}, "notes_on_the_results": {"notes": ["Every transition is moved up by 1.04 eV, which makes the least direct gap 6.59 eV, as in HSE06. The band gap in HSE06 is 6.44 eV, and without phonons nothing is absorbed between the two.", "The transition across r²SCAN's least direct gap, at Γ, is weak: its Kane energy 2|p|²/m is 0.60 eV, as a mean over polarisations. The first transition at that point whose mean Kane energy is 1 eV or more lies 0.46 eV higher.", "Direct absorption that is under 1 per μm, but can still matter in a thick piece, begins at the least direct gap of 6.59 eV.", "Some polarisation reaches 1 per μm at 6.67 eV, and at 7.18 eV all of them do, a spread of 0.51 eV. The first polarisation lies at 27° from c and the last at 39° from c, 67° apart."]}, "run_times": {"this_property": ["HSE06 single point (41 atoms, 16 k-points): 95 s on 16 vCPUs (AMD EPYC).", "r²SCAN single point with independent-particle optics, 2 runs (41 atoms, 48 k-points): 19 s (1 k-point for the optics, 70 empty bands) and 6.2 min (102 empty bands) on 16 vCPUs (AMD EPYC).", "Together these used 2.2 vCPU-hours."]}}